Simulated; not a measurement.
{"series": "β-hydride elimination, as the top layers change (reaction: C₃H₇* → H* + C₃H₆(g); crystal: Si; face: (001)-2×1; cover of the other sites: H; site: the two atoms of one dimer; other atom's group: H)", "what_changes": "the top layers", "about": "These values are gathered from the members' own records, and the series may have further members that aren't given here. A pair of members is compared in the methods that have both. The methods disagree on it if two put it in opposite orders, each by more than any stated margin, and it's otherwise too close to tell if one is within that margin. Signs are counted likewise. A percentage is null where the mean size is within the margin. Agreement between methods doesn't show that they're right.", "quantities": [{"quantity": "the reaction energy, in eV", "methods_and_checks": [{"for": ["the crystal's own, at the two atoms of one dimer (Si–C₃H₇ and Si–H)"], "about": "Plane-wave PAW DFT on slabs in VASP 6.6.1, with no zero-point terms. A learned potential proposed the structures, r²SCAN+rVV10 converged them, and any other method is a single point on those. Too few measurements were found to check this sort of step. Against 2 barriers to ethylene's leaving from ethyl groups on Si(001), with and without Ge, with zero-point terms added and the lowest of our mechanisms for each, r²SCAN+rVV10 was off by 0.06 eV on average (3% of their mean size), and too high in 1. On the same structures the error was 0.17 eV (9%) in HSE06-D3(BJ), 0.16 eV (8%) in rev-vdW-DF2, 0.59 eV (31%) in RPBE. Both references rest on desorption peaks with an assumed prefactor, and are uncertain by about 15%. These checks, and any counts of repeated searches, are from calculations in our DFT code, another code. On our DFT code's structures for 81 cases, VASP's barriers and energies differed from that code's by a mean 0.016 eV in r²SCAN+rVV10 (1.4% of their mean size), by 0.009 eV or less in HSE06-D3(BJ) and RPBE (under 1%), and by 0.031 eV in rev-vdW-DF2 (3%). In the 38 quickest of 64 cases that were repeated whole, r²SCAN+rVV10's values differed by a median 0.013 eV (1%). But three of those searches ended with another path or site, and had values up to fourfold, or 1.5 eV, apart. RPBE has no dispersion term, so can put a state that dispersion binds, as it does a large adsorbed molecule, far too high. The methods' agreement is therefore also counted without it. A value “on a cluster” is a hybrid's on the slab, corrected to the named method on a cluster that is cut from it, and so isn't independent of that hybrid's."}, {"for": ["with its top layer of Ge, at the two atoms of one dimer (Ge–C₃H₇ and Ge–H)"], "about": "Plane-wave PAW DFT on slabs in VASP 6.6.1, with no zero-point terms. A learned potential proposed the structures, r²SCAN+rVV10 converged them, and any other method is a single point on those. Too few measurements were found to check this sort of step. Against 2 barriers to ethylene's leaving from ethyl groups on Si(001), with and without Ge, with zero-point terms added and the lowest of our mechanisms for each, r²SCAN+rVV10 was off by 0.06 eV on average (3% of their mean size), and too high in 1. On the same structures the error was 0.17 eV (9%) in HSE06-D3(BJ), 0.16 eV (8%) in rev-vdW-DF2, 0.59 eV (31%) in RPBE. Both references rest on desorption peaks with an assumed prefactor, and are uncertain by about 15%. These checks, and any counts of repeated searches, are from calculations in our DFT code, another code. On our DFT code's structures for 81 cases, VASP's barriers and energies differed from that code's by a mean 0.016 eV in r²SCAN+rVV10 (1.4% of their mean size), by 0.009 eV or less in HSE06-D3(BJ) and RPBE (under 1%), and by 0.031 eV in rev-vdW-DF2 (3%). In the 38 quickest of 64 cases that were repeated whole, r²SCAN+rVV10's values differed by a median 0.013 eV (1%). But three of those searches ended with another path or site, and had values up to fourfold, or 1.5 eV, apart. RPBE has no dispersion term, so can put a state that dispersion binds, as it does a large adsorbed molecule, far too high. The methods' agreement is therefore also counted without it."}], "members": [{"member": "the crystal's own, at the two atoms of one dimer (Si–C₃H₇ and Si–H)", "r²SCAN+rVV10": 1.58, "CCSD(T) on a cluster": 1.53, "HSE06-D3(BJ)": 1.69, "rev-vdW-DF2": 1.48, "RPBE": 0.87, "ωB97M-V on a cluster": 1.57}, {"member": "with its top layer of Ge, at the two atoms of one dimer (Ge–C₃H₇ and Ge–H)", "r²SCAN+rVV10": 1.4, "HSE06-D3(BJ)": 1.51, "rev-vdW-DF2": 1.3, "RPBE": 0.85}], "agreement": {"margin": 0.03, "all methods but CCSD(T) on a cluster and RPBE and ωB97M-V on a cluster": {"on_each_member's_sign": {"agree": 2, "disagree": 0}, "on_each_pair's_order": {"agree": 1, "disagree": 0}}, "all methods": {"on_each_member's_sign": {"agree": 2, "disagree": 0}, "on_each_pair's_order": {"agree": 0, "disagree": 0, "too_close_to_tell": 1}}, "HSE06-D3(BJ) against r²SCAN+rVV10": {"on_each_member's_sign": {"agree": 2, "disagree": 0}, "on_each_pair's_order": {"agree": 1, "disagree": 0}, "mean_difference": 0.11, "mean_absolute_difference_as_percent_of_the_mean_size": 7.4, "mean_absolute_difference_in_changes_between_members_as_percent_of_their_mean_size": 0.0}, "rev-vdW-DF2 against r²SCAN+rVV10": {"on_each_member's_sign": {"agree": 2, "disagree": 0}, "on_each_pair's_order": {"agree": 1, "disagree": 0}, "mean_difference": -0.1, "mean_absolute_difference_as_percent_of_the_mean_size": 6.7, "mean_absolute_difference_in_changes_between_members_as_percent_of_their_mean_size": 0.0}, "RPBE against r²SCAN+rVV10": {"on_each_member's_sign": {"agree": 2, "disagree": 0}, "on_each_pair's_order": {"agree": 0, "disagree": 0, "too_close_to_tell": 1}, "mean_difference": -0.63, "mean_absolute_difference_as_percent_of_the_mean_size": 42.3, "mean_absolute_difference_in_changes_between_members_as_percent_of_their_mean_size": 88.9}}}]}